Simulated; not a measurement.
{"formula": "TiFeRhSn", "space_group": "F-43m", "property": "altermagnetism and spin splitting", "method": {"name": "r²SCAN", "program": "dft", "known_error": "Its classing of a given order agreed with a second analysis for all 137 antiferromagnets in our tests, so it is as sure as the calculated order and structure."}, "notes": ["The values leave out spin–orbit coupling.", "The remaining notes are on the crystal's structure and ground state.", "r²SCAN puts the magnetic metals Cr, Fe and Co too low in energy beside many of their compounds, so one that has been made can seem unstable, most of all where that element is among its competing phases. r²SCAN puts grey tin, the reference for Sn, about 0.1 eV per atom too far below white tin, the metal (against the real difference in Mehl et al., arXiv:2010.07168). So a metal's formation energy can be about 0.1 eV too high for each Sn atom, as our fit to measured intermetallics also finds, with a wide scatter. That changes its energy above the hull only where elemental Sn is a competing phase.", "r²SCAN can give a metal moments that are too large, or that the real one lacks, and can choose the wrong order."], "caution": "The crystal's structure or ground state is in some doubt; see the notes after the results.", "structure": {"cell": {"a": 6.221}, "sites": [["Ti", "4a", 0, 0, 0], ["Fe", "4c", 0.25, 0.25, 0.25], ["Rh", "4d", 0.75, 0.75, 0.75], ["Sn", "4b", 0.5, 0.5, 0.5]], "relaxed_in": "r²SCAN", "starting_structure": "a calculated one from the Open Quantum Materials Database"}, "values": {"is_altermagnet": false, "largest_spin_moment_within_a_sphere_μB": 2.2}, "ground_state": {"method": "r²SCAN", "program": "dft", "energy_above_hull_meV_per_atom": 45, "magnetic_order": "antiferromagnetic"}, "notes_on_the_results": {"notes": ["In the calculated order, spins are opposed in 2/3 of the Fe–Fe pairs at 4.40 Å and in none at 6.22 Å. The real crystal's pattern can be another.", "It isn't an altermagnet, since a translation takes one spin's atoms to the other's, which makes the two spins' bands the same at every k-point. None of the orders that were searched is one.", "The remaining notes are on the crystal's structure and ground state.", "In its magnetic order, a distortion strains the crystal by up to 0.4%, which is averaged out in the structure that is given."]}}